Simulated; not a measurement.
{"formula": "KNF5", "space_group": "C2/m", "property": "relaxed structure and formation energy", "method": {"name": "r²SCAN+rVV10", "program": "dft", "known_error": "On layered crystals in our tests, it missed measured formation enthalpies by 0.08 eV per atom and volumes by 1.9% on average; but in 131 F-rich crystals, r²SCAN+rVV10, mostly without a U, made every volume smaller than the measured one, by 6% on average. Its competing phases and elements may have used any of our builds. Put on one zero, their energies agreed within 0.13 meV per atom in nine of ten, but about one magnetic run in fifty ended in another state."}, "notes": ["The hull is built from a list of measured and predicted phases of these elements, in the same method. Most of those were relaxed by a learned potential and then loosely by DFT, which in a few left the potential's cell as it was.", "A label such as F1 counts that element's sites, in the structure's order.", "The formation energy is relative to bcc K, N₂ molecules and F₂ molecules.", "Where the moments lie on non-metals, the gap in r²SCAN+rVV10 can be far narrower than a hybrid functional's.", "r²SCAN+rVV10 can choose the wrong magnetic order, or give one to a crystal that really has none."], "caution": "Some of these results are doubtful; see the notes after them.", "values": {"formation_energy_eV_per_atom": -1.197, "energy_above_hull_meV_per_atom": 28, "cohesive_energy_eV_per_atom": 2.65, "band_gap_eV": 2.53, "gap_is_direct": true, "least_direct_gap_eV": 2.53, "density_g_per_cm3": 2.3, "volume_Å3_per_atom": 15.25, "magnetic_order": "ferromagnetic", "kind_of_order_is_decided_in_this_method": false, "net_moment_μB_per_formula_unit": 1.0, "dimensions_of_bonding": 2, "is_polar": false, "nearest_neighbours_Å": {"N–F": 1.37, "F–F": 1.95, "K–F": 2.7}, "neighbours": {"K": "10 F (8 at 2.70 to 2.73 and 2 at 3.07 Å)", "N": "3 F (1 at 1.37 and 2 at 1.39 Å)", "F1": "1 F at 1.95 Å and 4 K (2 at 2.70 and 2 at 2.73 Å)", "F2": "1 N at 1.37 Å", "F3": "1 F at 1.95 Å and 4 K (2 at 2.70 and 2 at 2.72 Å)", "F4": "1 N at 1.39 Å and 1 K at 3.07 Å"}, "shortest_distances_of_other_pairs_Å": {"K–K": 3.52}, "lowest_mixture_of_other_formulas": [{"formula": "NF3", "space_group": "Pnma", "share_of_atoms": 0.571, "formation_energy_eV_per_atom": -0.573, "structure_is_from": "Alexandria"}, {"formula": "KF2", "space_group": "I4/mmm", "share_of_atoms": 0.429, "formation_energy_eV_per_atom": -2.093, "structure_is_from": "our own calculations"}], "energy_above_that_mixture_meV_per_atom": 28}, "structure": {"cell": {"a": 7.045, "b": 7.272, "c": 8.402, "beta": 97.17}, "sites": [["K", "4e", 0.25, 0.25, 0], ["N", "4i", 0.2145, 0, 0.4193], ["F", "4i", 0.0135, 0, 0.1171], ["F", "4i", 0.2982, 0, 0.5761], ["F", "4i", 0.4802, 0, 0.8833], ["F", "8j", 0.1942, 0.3523, 0.6428]], "relaxed_in": "r²SCAN+rVV10", "before_relaxation": {"source": "a calculated one from the Alexandria database", "space_group": "P-1", "cell": {"a": 5.141, "b": 5.147, "c": 10.322, "alpha": 98.8, "beta": 96.65, "gamma": 90.87}, "sites": [["K", "1a", 0, 0, 0], ["K", "1e", 0.5, 0.5, 0], ["N", "2i", 0.2195, 0.6821, 0.3715], ["F", "2i", 0.0213, 0.5271, 0.0988], ["F", "2i", 0.1132, 0.927, 0.3532], ["F", "2i", 0.2755, 0.7139, 0.5101], ["F", "2i", 0.4726, 0.7094, 0.333], ["F", "2i", 0.4764, 0.9693, 0.9015]]}}, "notes_on_the_results": {"notes": ["DFT reaches this structure both by itself and after a learned potential has taken the relaxation's first steps. No distortion of lower symmetry was looked for, except any that an order of spins or orbitals brings, so the crystal may be unstable against one.", "Another state ties with parallel spins, which are shown by convention.", "The lowest orders that were compared lie within 1 meV per magnetic atom of each other, so in this method the crystal would order only below about 10 K, if at all, unless other pairs of spins couple more strongly.", "The crystal's relaxation began in space group P-1 with 14 atoms in the primitive cell, and ended within 0.03 Å of the higher symmetry of space group C2/m.", "The strongest bonds, judged by their lengths, form layers, and the shortest contact between those is F–F at 2.74 Å.", "No other structure of this formula was found to lie lower.", "The magnetic order is undecided, since the lowest states are too close to rank with confidence.", "The band gap is direct, at the zone-boundary point k = (1, 0, −0.5). Both edges of the gap belong to the minority spin. The conduction bands are as low at Γ, to within 0.01 eV. Here k is in the reciprocal axes of the conventional cell."]}, "run_times": {"relaxation_and_ground_state": ["The learned potential PET-MAD, first guess at the structure, which DFT may not use (14 atoms): 10 s on 4 vCPUs (AMD EPYC).", "r²SCAN+rVV10 single point, 31 runs: from 7 s (14 atoms, 36 k-points, spin-polarised, light settings) to 74 s (28 atoms, 16 k-points, spin-polarised, light settings) on 4 vCPUs, summing to 10 min.", "r²SCAN+rVV10 single point (14 atoms, 90 k-points, spin-polarised, light settings): 12 s on 16 vCPUs (AMD EPYC).", "r²SCAN+rVV10 single point (28 atoms, 45 k-points, spin-polarised, light settings): 3 s on one H100 GPU.", "r²SCAN+rVV10 relaxation, 4 runs (14 atoms, spin-polarised): from 12 s (50 k-points, 2 steps) to 88 s (50 k-points, 14 steps) on 4 vCPUs, summing to 3.0 min.", "r²SCAN+rVV10 relaxation, 8 runs (spin-polarised): from 15 s (28 atoms, 36 k-points, 2 steps) to 46 s (28 atoms, 128 k-points, 2 steps) on 16 vCPUs, summing to 3.7 min.", "r²SCAN+rVV10 relaxation (14 atoms, 256 k-points, spin-polarised, 2 steps): 4 s on one H100 GPU.", "r²SCAN+rVV10 single point, 6 runs (14 atoms, spin-polarised, light settings): from 26 s (36 k-points) to 2.0 min (90 k-points) on 4 vCPUs (Intel Xeon), summing to 7.2 min.", "r²SCAN+rVV10 single point with band energies (14 atoms, 256 k-points, bands at 133 k-points, spin-polarised): 31 s on 16 vCPUs (AMD EPYC).", "r²SCAN+rVV10 single point with band energies (14 atoms, 256 k-points, bands at 31 k-points, spin-polarised): 3 s on one H100 GPU.", "Together these used 2.6 vCPU-hours and 10 s of an H100."]}}